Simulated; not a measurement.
{"formula": "In3AsSe2S", "space_group": "Pmn2_1", "property": "second-order optical susceptibility", "method": {"name": "r²SCAN perturbation theory to third order, for the electrons at low frequency with the ions held, on the structure from r²SCAN+rVV10", "program": "The DFT code, with our own scripts for the figures over directions", "known_error": "The error of these figures isn't known, since our tests against measurement counted no such run."}, "notes": ["The response has local fields but no excitons, and keeps r²SCAN's own gap, which is about 0.5 eV on its k-mesh, though a mesh can miss the band edges."], "caution": "Some of these results are doubtful; see the notes after them.", "structure": {"cell": {"a": 4.116, "b": 16.499, "c": 5.856}, "sites": [["In", "2a", 0, 0.0679, 0], ["In", "2a", 0, 0.5658, 0.0231], ["In", "2a", 0, 0.8007, 0.0222], ["As", "2a", 0, 0.9323, 0.7688], ["Se", "2a", 0, 0.4264, 0.8072], ["Se", "2a", 0, 0.6832, 0.7476], ["S", "2a", 0, 0.1975, 0.7792]], "relaxed_in": "r²SCAN+rVV10", "starting_structure": "a calculated one, made by putting other elements into a structure from the Materials Project or the Crystallography Open Database and relaxing it with the learned potential PET-OMat"}, "values": {"powder_d_pm_per_V": null, "largest_d_with_pump_and_harmonic_polarised_alike_pm_per_V": null}, "ground_state": {"method": "r²SCAN+rVV10", "program": "dft", "energy_above_hull_meV_per_atom": 36, "magnetic_order": "none"}, "notes_on_the_results": {"notes": ["This run failed a check, so its figures are only in these notes, as calculated, and aren't given as values. In r²SCAN+rVV10 the least direct gap is only 0.50 eV, under our limit of 0.7 eV, below which a response of third order depends strongly on the gap, and may not be converged.", "d = χ⁽²⁾/2 in pm/V, with x, y and z along a, b and c: d₃₁ = +58.5, d₃₂ = −43.4, d₃₃ = +17.0, and symmetry gives the rest.", "Kurtz and Perry's root mean square over orientations, as for a powder, is 44.7 pm/V. With the pump and its harmonic polarised alike, d reaches 71.1 pm/V, at θ = 53° from z and φ = 0° from x.", "The electrons' refractive index at low frequency is 2.783 for light polarised along a, 2.727 along b and 2.712 along c. Miller's ratio, the powder's d over the cube of the mean susceptibility of 6.51, is 0.162 pm/V. The run bounds its own numerical error at 0.22 pm/V in an entry of d.", "The remaining notes are on the crystal's structure and ground state.", "In r²SCAN+rVV10, a gap as narrow as this crystal's is often half the real one, or less."]}, "run_times": {"this_property": ["r²SCAN DFPT Raman tensors and χ⁽²⁾ with their ground state (14 atoms, 48 k-points, 312-point k-mesh for the density and further k-points of its own for the field's response): 34 min on 16 vCPUs (Intel Xeon)."]}}